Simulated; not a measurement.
{"material": "amorphous SiO₂/largely crystalline HfO₂ with an oxide layer of 75% Rb and 25% Nb", "family": "dipole layers between amorphous silica and largely crystalline hafnia", "design": {"dopant": "Nb", "codopant": "Rb", "share": 75}, "added_cations_1e14_per_cm2": {"Nb": 1.81, "Rb": 5.44}, "method": "Learned potentials made this structure. NEP89 quenched the two films, and PET-MAD relaxed them, and then, with every mass set to 25 u, melted the middle of the stack at 5000 K, held it at 3200 K for 4.5 ps, cooled it to 1400 K in 9 ps and then to 100 K, and relaxed it. r²SCAN at 500 eV (PAW, Γ point, dipole correction) then relaxed it for up to 12 steps, towards 0.12 eV/Å. Atoms tagged 0 stayed where the potentials put them, and those tagged 2 moved as one body. The undoped stacks' and crystalline oxides' values were calculated beforehand in the DFT code, with the same PAW files. A threshold shift is the vacuum step of a blank, which is the same stack with a layer of HfO₂, less this stack's.", "check_against_measurements": "This method missed its check: for six elements, differences between mean shifts were 0.32 V off, where 0.25 was allowed and predicting no change gives 0.44. That supports a large change's direction, and not its size. The other quantities are unchecked. No measured shift was compared for Nb. No measured shift was compared for Rb.", "limits": "There is no silicon channel, gate metal or fixed charge, and the layer was put at the interface by hand. The potentials have no explicit long-range electrostatics. PET-MAD's energies favour large dipoles more than r²SCAN's do, so it probably exaggerates differences between layers. The slab's free faces can set its gap. The melt's height is fixed by an assumed volume for each oxide, which the added thickness mostly repeats.", "note": "This is one small glass. Its step scatters from glass to glass by 0.6 to 1.2 V, depending on the layer, so only the mean of many is a prediction. A state's shares are as the DFT code divides it among the atoms, and another division would give other shares.", "zero_of_the_shifts": "The blank only adds HfO₂ to HfO₂, which should shift nothing, yet its vacuum step lies 0.26 ± 0.05 V from that of the stack with no layer, for an unknown cause. So the zero of these shifts is unsure by about that much, and those from the blank were mostly more negative than the measured ones.", "threshold_shift_of_all_cells_V": {"mean": -1.664, "standard_error": 0.115, "cells": 126, "mean_from_the_stack_with_no_layer": -1.396}, "r2SCAN": {"vacuum_step_hafnia_less_silica_eV": 1.105, "slab_gap_eV": 2.833, "highest_filled_state_shares": {"O": 0.96, "Si": 0.0, "Hf": 0.03, "Rb": 0.0, "Nb": 0.01}, "lowest_empty_state_shares": {"O": 0.69, "Si": 0.27, "Hf": 0.0, "Rb": 0.04, "Nb": 0.0}, "threshold_shift_V": -2.021, "largest_force_left_eV_per_angstrom": 0.119, "dopants": {"Nb": {"effective_coordination_number": 4.06, "oxygen_bond_angstrom": 1.912, "share_of_its_oxygens_on_Si": 0.0, "share_of_its_oxygens_on_Hf": 0.75}, "Rb": {"effective_coordination_number": 5.24, "oxygen_bond_angstrom": 2.946, "share_of_its_oxygens_on_Si": 0.61, "share_of_its_oxygens_on_Hf": 0.42}}, "Si_O_Si_bridges": 45, "oxygens_on_one_Si": 6, "O_O_bonds": 0}, "structure_from_the_learned_potentials": {"cell_angstrom": [10.5, 10.5, 30.0], "elements": "O O O O O O O O O O Si O O Si O Si O Si Si Si O O Si O Si Si O O O O O O O O O Si Si Si Si O O O O Si Si Si Si O O O O O O Si O Si Si Si O Si Si O O O Si O O O O O O O O O Hf O O Hf O O O O Hf Hf O Hf Hf O O O O O O O Hf Hf Hf O O O Hf O O O O Hf O O O O O Hf Hf O O O O Hf O O O Hf Hf O O Hf Hf O O O Hf O Hf O O Hf Hf O Hf O Hf O O O Rb O Rb Rb Rb O Nb Rb O O O Rb O O Nb O", "tags": "1111110101100110011011001100011111101000000011001010110101000101010000002122121222221111211211111221122111122212122222112121221122222111112122111111111111111111", "positions_angstrom": [[3.989, 6.44, 13.644], [1.195, 5.291, 19.001], [7.879, 2.889, 12.595], [1.319, 0.603, 10.243], [9.57, 4.616, 11.171], [0.914, 5.658, 12.524], [4.453, 9.65, 6.965], [10.446, 3.368, 13.302], [8.537, 1.467, 6.517], [8.82, 7.139, 10.79], [5.147, 6.923, 12.644], [7.376, 3.233, 5.204], [0.946, 4.693, 7.206], [2.955, 5.713, 14.665], [5.876, 0.198, 10.886], [6.876, 3.673, 9.127], [5.668, 2.308, 6.729], [10.348, 5.917, 16.327], [1.07, 2.218, 10.514], [7.638, 4.477, 6.245], [7.338, 4.879, 10.084], [6.964, 2.135, 9.619], [7.037, 1.801, 5.989], [3.736, 7.984, 9.024], [1.32, 4.078, 12.861], [10.452, 10.303, 9.752], [4.227, 7.091, 6.618], [0.634, 2.072, 6.797], [2.06, 8.692, 7.099], [7.677, 9.058, 12.288], [1.738, 6.9, 14.572], [4.528, 6.515, 11.075], [9.267, 5.191, 17.266], [10.042, 2.189, 11.021], [9.688, 9.74, 11.04], [10.15, 5.696, 7.229], [9.088, 8.416, 11.759], [1.544, 3.213, 7.535], [5.978, 0.838, 9.376], [6.539, 0.26, 5.612], [0.088, 8.867, 8.931], [5.784, 6.479, 8.594], [7.687, 3.846, 7.743], [4.573, 2.698, 7.855], [6.238, 9.234, 11.535], [5.059, 7.299, 9.766], [0.469, 8.68, 7.349], [9.09, 5.178, 6.104], [6.213, 8.327, 10.193], [5.279, 3.87, 8.769], [5.14, 8.614, 12.552], [10.352, 9.984, 6.573], [1.904, 3.183, 11.582], [9.293, 3.227, 12.09], [9.738, 0.863, 8.704], [0.373, 6.7, 13.677], [5.798, 6.813, 6.987], [8.793, 5.626, 10.209], [4.536, 1.378, 8.81], [9.944, 0.983, 7.103], [3.575, 8.362, 7.435], [10.169, 7.965, 12.908], [6.461, 5.6, 6.158], [6.513, 6.245, 12.929], [6.073, 9.755, 6.828], [3.667, 5.204, 15.994], [9.519, 5.755, 8.722], [6.605, 8.215, 6.676], [3.15, 3.108, 7.194], [6.627, 10.364, 8.244], [1.504, 2.949, 9.122], [10.481, 7.232, 6.832], [4.605, 1.372, 22.979], [6.124, 9.461, 18.987], [1.103, 8.093, 24.369], [1.1, 9.346, 22.785], [1.362, 2.836, 18.763], [6.352, 5.508, 23.268], [7.392, 2.45, 19.647], [1.105, 6.621, 22.981], [6.351, 4.133, 24.738], [8.099, 9.348, 22.786], [9.852, 5.51, 23.268], [4.605, 2.841, 24.37], [8.031, 5.245, 19.333], [1.072, 3.826, 20.567], [2.813, 1.338, 19.086], [0.704, 7.797, 19.622], [8.102, 6.624, 22.978], [3.834, 4.775, 18.873], [2.912, 0.114, 21.102], [1.106, 4.095, 22.789], [6.544, 7.987, 21.121], [10.441, 7.336, 17.196], [2.554, 4.067, 17.431], [1.256, 9.42, 20.712], [2.664, 6.7, 19.555], [2.854, 1.693, 24.796], [2.852, 4.134, 24.747], [9.843, 10.052, 21.175], [8.273, 3.837, 20.728], [9.848, 1.695, 24.796], [2.855, 6.945, 24.796], [6.171, 5.018, 20.994], [9.93, 10.114, 16.418], [6.618, 6.7, 19.591], [9.93, 5.346, 21.036], [6.352, 9.385, 24.744], [8.103, 1.376, 22.97], [4.603, 6.623, 22.977], [6.332, 0.134, 21.146], [9.85, 0.259, 23.269], [4.396, 3.862, 20.593], [6.351, 6.942, 24.795], [9.853, 6.944, 24.794], [4.609, 9.348, 22.784], [4.6, 4.096, 22.787], [2.852, 0.259, 23.268], [3.189, 2.202, 17.266], [2.848, 5.267, 21.152], [1.102, 1.371, 22.985], [4.651, 9.176, 20.662], [4.604, 8.092, 24.368], [1.068, 10.447, 18.91], [2.853, 9.386, 24.737], [8.103, 2.843, 24.365], [9.98, 9.379, 18.101], [9.916, 2.769, 20.72], [8.103, 4.1, 22.783], [6.357, 1.692, 24.793], [8.102, 8.093, 24.37], [9.851, 4.136, 24.74], [6.355, 0.256, 23.268], [3.053, 7.525, 17.705], [8.435, 0.007, 18.902], [9.819, 6.238, 19.031], [7.944, 9.428, 20.633], [8.529, 7.838, 19.347], [1.103, 2.844, 24.373], [6.162, 7.12, 17.646], [2.854, 5.506, 23.273], [9.848, 9.386, 24.741], [2.818, 8.112, 20.999], [3.801, 9.945, 18.796], [2.123, 9.735, 15.596], [2.536, 4.283, 13.881], [9.489, 2.341, 17.291], [7.386, 9.845, 15.246], [1.881, 5.948, 9.963], [2.754, 2.68, 20.805], [6.434, 1.024, 18.858], [6.758, 5.278, 15.641], [1.094, 4.883, 16.24], [9.8, 6.179, 14.777], [4.816, 2.05, 19.521], [5.401, 3.58, 12.376], [6.558, 1.349, 17.151], [4.652, 7.311, 19.692], [4.722, 8.436, 17.647], [4.809, 9.15, 16.035]]}, "structure_after_r2SCAN": {"cell_angstrom": [10.5, 10.5, 30.0], "elements": "O O O O O O O O O O Si O O Si O Si O Si Si Si O O Si O Si Si O O O O O O O O O Si Si Si Si O O O O Si Si Si Si O O O O O O Si O Si Si Si O Si Si O O O Si O O O O O O O O O Hf O O Hf O O O O Hf Hf O Hf Hf O O O O O O O Hf Hf Hf O O O Hf O O O O Hf O O O O O Hf Hf O O O O Hf O O O Hf Hf O O Hf Hf O O O Hf O Hf O O Hf Hf O Hf O Hf O O O Rb O Rb Rb Rb O Nb Rb O O O Rb O O Nb O", "tags": "1111110101100110011011001100011111101000000011001010110101000101010000002122121222221111211211111221122111122212122222112121221122222111112122111111111111111111", "positions_angstrom": [[3.935, 6.386, 13.576], [1.038, 5.677, 18.984], [7.814, 2.815, 12.508], [1.294, 0.62, 10.267], [9.522, 4.609, 11.157], [0.785, 5.686, 12.546], [4.453, 9.65, 6.965], [10.352, 3.37, 13.296], [8.537, 1.467, 6.517], [8.79, 7.16, 10.764], [5.1, 6.921, 12.625], [7.376, 3.233, 5.204], [0.946, 4.693, 7.206], [2.853, 5.824, 14.668], [5.859, 0.195, 10.875], [6.876, 3.673, 9.127], [5.668, 2.308, 6.729], [10.245, 6.225, 16.336], [1.044, 2.246, 10.53], [7.638, 4.477, 6.245], [7.319, 4.899, 10.059], [6.971, 2.128, 9.585], [7.037, 1.801, 5.989], [3.736, 7.984, 9.024], [1.217, 4.124, 12.898], [10.439, 10.313, 9.755], [4.227, 7.091, 6.618], [0.634, 2.072, 6.797], [2.06, 8.692, 7.099], [7.625, 9.065, 12.28], [1.733, 7.074, 14.444], [4.506, 6.5, 11.049], [9.174, 5.48, 17.262], [10.008, 2.203, 10.996], [9.589, 9.778, 10.986], [10.15, 5.696, 7.229], [9.033, 8.45, 11.733], [1.544, 3.213, 7.535], [5.978, 0.838, 9.376], [6.539, 0.26, 5.612], [0.088, 8.867, 8.931], [5.784, 6.479, 8.594], [7.687, 3.846, 7.743], [4.573, 2.698, 7.855], [6.193, 9.228, 11.53], [5.053, 7.291, 9.766], [0.469, 8.68, 7.349], [9.09, 5.178, 6.104], [6.195, 8.333, 10.178], [5.279, 3.87, 8.769], [5.064, 8.61, 12.506], [10.352, 9.984, 6.573], [1.832, 3.225, 11.616], [9.233, 3.218, 12.067], [9.738, 0.863, 8.704], [0.33, 6.819, 13.655], [5.798, 6.813, 6.987], [8.767, 5.641, 10.208], [4.536, 1.378, 8.81], [9.944, 0.983, 7.103], [3.575, 8.362, 7.435], [10.18, 8.059, 12.811], [6.461, 5.6, 6.158], [6.485, 6.28, 12.895], [6.073, 9.755, 6.828], [3.605, 5.416, 16.0], [9.519, 5.755, 8.722], [6.605, 8.215, 6.676], [3.15, 3.108, 7.194], [6.627, 10.364, 8.244], [1.504, 2.949, 9.122], [10.481, 7.232, 6.832], [4.417, 1.782, 22.97], [6.013, 9.817, 18.98], [0.915, 8.503, 24.36], [0.912, 9.757, 22.776], [1.211, 3.217, 18.79], [6.164, 5.918, 23.259], [7.192, 2.811, 19.699], [0.917, 7.031, 22.972], [6.163, 4.544, 24.73], [7.911, 9.759, 22.777], [9.664, 5.92, 23.26], [4.416, 3.251, 24.361], [7.851, 5.623, 19.292], [0.896, 4.24, 20.587], [2.627, 1.71, 19.141], [0.517, 8.189, 19.58], [7.914, 7.034, 22.969], [3.675, 5.164, 18.877], [2.713, 0.504, 21.079], [0.918, 4.506, 22.78], [6.357, 8.384, 21.124], [10.298, 7.662, 17.15], [2.425, 4.389, 17.478], [1.066, 9.791, 20.713], [2.502, 7.102, 19.517], [2.666, 2.104, 24.787], [2.664, 4.545, 24.738], [9.664, 10.441, 21.147], [8.075, 4.236, 20.72], [9.66, 2.105, 24.787], [2.666, 7.355, 24.787], [5.998, 5.427, 20.987], [9.746, 10.44, 16.423], [6.451, 7.091, 19.6], [9.747, 5.761, 21.013], [6.164, 9.795, 24.735], [7.915, 1.787, 22.961], [4.415, 7.034, 22.968], [6.139, 0.529, 21.121], [9.662, 0.669, 23.26], [4.207, 4.268, 20.622], [6.163, 7.352, 24.786], [9.664, 7.355, 24.786], [4.42, 9.758, 22.775], [4.412, 4.506, 22.778], [2.664, 0.669, 23.26], [3.036, 2.538, 17.292], [2.664, 5.683, 21.138], [0.914, 1.782, 22.976], [4.486, 9.546, 20.67], [4.416, 8.503, 24.359], [0.923, 10.812, 18.894], [2.665, 9.796, 24.728], [7.914, 3.253, 24.356], [9.79, 9.752, 18.124], [9.729, 3.197, 20.692], [7.914, 4.511, 22.774], [6.169, 2.102, 24.784], [7.914, 8.503, 24.361], [9.663, 4.546, 24.731], [6.167, 0.666, 23.259], [2.916, 7.948, 17.672], [8.27, 0.392, 18.893], [9.654, 6.608, 19.022], [7.765, 9.821, 20.622], [8.362, 8.217, 19.341], [0.914, 3.255, 24.364], [6.009, 7.485, 17.641], [2.665, 5.917, 23.264], [9.659, 9.796, 24.732], [2.642, 8.505, 20.962], [3.732, 10.392, 18.788], [1.935, 9.994, 15.692], [2.4, 4.354, 13.948], [9.324, 2.662, 17.472], [7.25, 10.452, 15.218], [1.818, 6.081, 10.083], [2.57, 3.09, 20.849], [6.188, 1.415, 18.902], [6.602, 5.534, 15.854], [1.031, 5.241, 16.206], [9.73, 6.419, 14.761], [4.623, 2.47, 19.557], [5.358, 3.619, 12.733], [6.337, 1.779, 17.197], [4.487, 7.706, 19.67], [4.611, 8.833, 17.64], [4.719, 9.542, 16.021]]}, "run_times": ["melt and quench of 2 cells with the learned potential PET-MAD, 64 runs (160 atoms): 2,134 to 6,205 s each on 4 vCPUs (AMD EPYC, Intel Xeon).", "r²SCAN relaxation, 126 runs (160 atoms): 122 to 906 s each on 16 vCPUs (AMD EPYC, Intel Xeon).", "HSE06 single point, 4 runs (160 atoms): 405 to 897 s each on 16 vCPUs (AMD EPYC, Intel Xeon)."]}